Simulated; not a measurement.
{"material": "amorphous Ti₀.₈Sc₀.₂O₁.₉ on InAs", "family": "amorphous insulators on silicon, germanium and other cubic channels", "design": {"channel": "InAs", "host": "Ti", "guest": "Sc", "share": 0.2, "nitrogen": 0}, "what": "one cell of amorphous Ti₀.₈Sc₀.₂O₁.₉", "formula": "Sc8Ti32O76", "method": "Quenched from the melt with the learned potential PET-MAD, which also gave the vibrations, and relaxed with its cell in r²SCAN (our DFT code). The gap with vibrations is from one snapshot, so its difference from the gap at rest is noisy. A gap is at Γ. It passes over one filled level for every 20 anions, and up to as many empty ones that are spread over fewer than ten atoms. The number of empty levels that are passed over is 1 in r²SCAN, 1 in HSE06, and in dielectric-dependent PBE0 0 at rest and 4 in the snapshot. So those four gaps may not all end on the same level. With no empty level passed over in each, and the same filled ones, the gaps would be 3.40, 4.60, 4.99 and 4.34 eV. Our DFT code is version 0.2.0, and VASP is version 6.6.1, in our patched build r10. PET-MAD gives forces in two ways, as the gradient of its energy and by a quicker direct prediction, which needn't agree with it. This cell was quenched with the gradient, and the glasses in the method's own check against measurements with the direct forces. The optical permittivity is from r²SCAN in VASP.", "check_against_measurements": {"summary": "This method failed its check, against internal photoemission from one group on 12 channels and photoemission from seven groups on silicon. Between channels, a change in the insulator's conduction edge over the channel's valence edge was 0.68 eV off (root mean square), where 0.5 was allowed and predicting no change gives 0.70. A change of insulator was 0.69 eV off for electrons, against 0.64, and 0.87 for holes, against 0.92. Without silica, both were about twice as far off as predicting no change. Against internal photoemission, the conduction edges of insulators other than silica lay 0.5 eV too low on silicon, on average, and 0.5 eV too high on germanium. Barriers for holes were 0.7 eV too high on average, and Al₂O₃'s and HfO₂'s on silicon 0.9 to 2.3 eV too high. Nine of the alloy channels weren't compared, SiGe among them. The channel's gap, which the barrier for electrons subtracts, is unchecked, as are the density, the permittivity and the bonds.", "properties": {}}, "caveats": ["By our own rule, a cell is partly crystallised if its cations' strongest Bragg peak is over half a perfect crystal's. Glassy ones have 0.15 to 0.4 of it, and some lie between.", "The hybrid's gaps of these glasses can miss those of real films by about 2 eV either way. Silica's is 9.9 eV against a measured 8.9 (Afanas'ev and Stesmans, 2000)."], "quench_ps": 14.7, "partly_crystallised": false, "density_g_cm3": 3.451, "optical_permittivity_zz": 4.725, "gap_ev": {"r2scan": 3.406, "hse06": 4.601, "dielectric_dependent_pbe0": 4.993, "dielectric_dependent_pbe0_with_vibrations": null}, "cations": {"Sc": {"anions_around": 6.0, "median_bond_angstrom": 2.141}, "Ti": {"anions_around": 5.344, "median_bond_angstrom": 1.911}}, "largest_force_left_ev_angstrom": 0.062, "structure_from_learned_potential": {"lattice_angstrom": [[11.436, 0.0, 0.0], [0.0, 11.436, 0.0], [0.0, 0.0, 11.436]], "sites_fractional": [["O", 0.207, 0.9821, 0.4372], ["O", 0.3711, 0.2142, 0.9173], ["O", 0.099, 0.6155, 0.7461], ["O", 0.5646, 0.2471, 0.5954], ["O", 0.5663, 0.2003, 0.3491], ["O", 0.6608, 0.9443, 0.1456], ["O", 0.8971, 0.5756, 0.6258], ["Ti", 0.0679, 0.5061, 0.6416], ["O", 0.7927, 0.0514, 0.3012], ["O", 0.6371, 0.1753, 0.7842], ["O", 0.4723, 0.7286, 0.9628], ["O", 0.6922, 0.8917, 0.4249], ["O", 0.8701, 0.3304, 0.1178], ["O", 0.6755, 0.6958, 0.0899], ["Ti", 0.6972, 0.7814, 0.7882], ["O", 0.6008, 0.4516, 0.337], ["Ti", 0.1505, 0.7164, 0.1689], ["Ti", 0.3679, 0.9428, 0.1576], ["O", 0.1379, 0.214, 0.8055], ["O", 0.5035, 0.7065, 0.502], ["O", 0.4806, 0.0299, 0.2501], ["Ti", 0.1196, 0.3726, 0.8917], ["Ti", 0.066, 0.2962, 0.4096], ["Ti", 0.6294, 0.334, 0.7518], ["Ti", 0.1217, 0.0285, 0.2621], ["O", 0.4522, 0.5752, 0.2437], ["Ti", 0.8945, 0.7363, 0.6301], ["O", 0.3167, 0.5964, 0.4212], ["O", 0.0806, 0.8208, 0.8634], ["Sc", 0.4058, 0.3787, 0.9318], ["Ti", 0.6106, 0.8884, 0.5566], ["Ti", 0.0914, 0.1125, 0.9825], ["O", 0.0838, 0.1704, 0.3165], ["O", 0.7143, 0.4204, 0.6486], ["O", 0.9686, 0.3786, 0.315], ["O", 0.22, 0.0378, 0.9334], ["Sc", 0.3625, 0.4055, 0.6424], ["O", 0.8065, 0.5412, 0.4178], ["O", 0.6608, 0.1884, 0.1276], ["O", 0.1155, 0.1846, 0.5511], ["Ti", 0.1743, 0.8492, 0.7248], ["O", 0.2213, 0.8699, 0.1895], ["Sc", 0.9325, 0.6455, 0.3544], ["O", 0.3362, 0.1796, 0.4277], ["O", 0.7552, 0.3257, 0.4372], ["Sc", 0.7907, 0.4251, 0.274], ["O", 0.6835, 0.3787, 0.9028], ["O", 0.0098, 0.3917, 0.7656], ["O", 0.468, 0.4324, 0.5], ["Ti", 0.4539, 0.8688, 0.8572], ["Ti", 0.2507, 0.0935, 0.5419], ["Ti", 0.8281, 0.4416, 0.5408], ["Sc", 0.1038, 0.839, 0.4663], ["O", 0.8946, 0.1715, 0.6964], ["O", 0.063, 0.567, 0.4801], ["O", 0.0558, 0.042, 0.1195], ["O", 0.909, 0.7832, 0.4679], ["Ti", 0.5901, 0.8345, 0.0653], ["O", 0.6629, 0.0146, 0.6392], ["O", 0.0996, 0.2785, 0.0265], ["Ti", 0.7864, 0.1025, 0.793], ["Ti", 0.3982, 0.1719, 0.286], ["O", 0.2617, 0.4298, 0.866], ["O", 0.3243, 0.7988, 0.7872], ["O", 0.4695, 0.9871, 0.5512], ["O", 0.8886, 0.5621, 0.2002], ["Ti", 0.1789, 0.5395, 0.3712], ["Sc", 0.0114, 0.6462, 0.8974], ["O", 0.0557, 0.493, 0.9778], ["O", 0.3769, 0.581, 0.6721], ["O", 0.1953, 0.3803, 0.3824], ["O", 0.9815, 0.0458, 0.8891], ["O", 0.4243, 0.3123, 0.1958], ["Ti", 0.9326, 0.8936, 0.8861], ["O", 0.0061, 0.9431, 0.346], ["Sc", 0.6749, 0.5499, 0.9718], ["O", 0.1081, 0.7178, 0.3308], ["Ti", 0.0309, 0.2477, 0.6815], ["O", 0.8611, 0.8429, 0.0146], ["O", 0.7375, 0.7828, 0.6258], ["Ti", 0.8479, 0.7019, 0.0992], ["O", 0.6745, 0.4277, 0.1259], ["O", 0.2808, 0.0864, 0.2066], ["O", 0.0321, 0.8366, 0.6356], ["O", 0.9709, 0.3561, 0.5518], ["O", 0.8016, 0.9443, 0.7991], ["Ti", 0.5953, 0.3163, 0.4515], ["O", 0.1422, 0.54, 0.2136], ["O", 0.3509, 0.1837, 0.6631], ["Ti", 0.3018, 0.1199, 0.8179], ["O", 0.6622, 0.6398, 0.8257], ["Ti", 0.6505, 0.0775, 0.2381], ["O", 0.4601, 0.7986, 0.1761], ["O", 0.4314, 0.944, 0.0141], ["O", 0.62, 0.8744, 0.906], ["O", 0.8776, 0.7455, 0.7966], ["O", 0.8462, 0.5986, 0.9758], ["Ti", 0.3909, 0.7243, 0.6359], ["Ti", 0.5167, 0.0966, 0.6564], ["Ti", 0.4182, 0.6566, 0.0924], ["Ti", 0.4719, 0.5746, 0.4146], ["O", 0.4848, 0.5046, 0.0363], ["Sc", 0.0223, 0.4202, 0.1377], ["O", 0.2436, 0.7799, 0.5834], ["O", 0.2129, 0.9999, 0.6877], ["O", 0.4837, 0.3893, 0.7756], ["O", 0.0264, 0.7135, 0.078], ["O", 0.5331, 0.8101, 0.712], ["O", 0.4401, 0.022, 0.7912], ["Ti", 0.8422, 0.9031, 0.3504], ["Ti", 0.5238, 0.4354, 0.1914], ["O", 0.8071, 0.1762, 0.9315], ["O", 0.1924, 0.4123, 0.6228], ["Ti", 0.7486, 0.2827, 0.0331], ["O", 0.8471, 0.78, 0.2527], ["O", 0.2676, 0.6636, 0.0706]]}, "structure_after_r2scan": {"lattice_angstrom": [[11.481, -0.075, 0.061], [-0.075, 11.294, 0.011], [0.061, 0.011, 11.533]], "sites_fractional": [["O", 0.2036, 0.985, 0.4289], ["O", 0.3786, 0.2107, 0.9183], ["O", 0.1017, 0.6241, 0.7493], ["O", 0.5591, 0.2419, 0.595], ["O", 0.5669, 0.199, 0.3476], ["O", 0.6608, 0.9439, 0.1436], ["O", 0.9037, 0.5723, 0.6313], ["Ti", 0.0729, 0.511, 0.647], ["O", 0.7826, 0.047, 0.3125], ["O", 0.6692, 0.169, 0.7699], ["O", 0.4697, 0.7282, 0.9623], ["O", 0.6923, 0.8571, 0.4107], ["O", 0.8673, 0.3307, 0.1343], ["O", 0.6737, 0.6959, 0.0901], ["Ti", 0.6939, 0.7832, 0.7865], ["O", 0.6023, 0.4519, 0.3387], ["Ti", 0.1474, 0.7184, 0.1665], ["Ti", 0.3661, 0.9446, 0.153], ["O", 0.1429, 0.2178, 0.812], ["O", 0.5042, 0.7096, 0.5053], ["O", 0.4783, 0.0287, 0.2483], ["Ti", 0.1244, 0.377, 0.8971], ["Ti", 0.0698, 0.2977, 0.4122], ["Ti", 0.633, 0.3251, 0.7535], ["Ti", 0.1221, 0.0322, 0.2606], ["O", 0.4554, 0.577, 0.2458], ["Ti", 0.8988, 0.7332, 0.6298], ["O", 0.3204, 0.602, 0.4199], ["O", 0.0725, 0.8253, 0.8628], ["Sc", 0.42, 0.3771, 0.9279], ["Ti", 0.6162, 0.8407, 0.5405], ["Ti", 0.0866, 0.1157, 0.984], ["O", 0.0857, 0.1771, 0.3112], ["O", 0.7232, 0.4146, 0.6586], ["O", 0.9718, 0.3868, 0.3227], ["O", 0.2137, 0.0415, 0.9361], ["Sc", 0.3623, 0.3871, 0.6396], ["O", 0.8127, 0.5408, 0.424], ["O", 0.6633, 0.184, 0.1258], ["O", 0.1233, 0.1897, 0.5467], ["Ti", 0.1717, 0.8483, 0.7258], ["O", 0.2194, 0.873, 0.186], ["Sc", 0.9362, 0.6441, 0.3519], ["O", 0.3349, 0.1911, 0.4224], ["O", 0.7532, 0.3241, 0.4435], ["Sc", 0.7917, 0.4241, 0.2794], ["O", 0.6594, 0.3736, 0.9118], ["O", 0.0175, 0.3985, 0.7707], ["O", 0.4667, 0.4306, 0.4983], ["Ti", 0.4521, 0.8666, 0.856], ["Ti", 0.2655, 0.0869, 0.5354], ["Ti", 0.833, 0.4365, 0.5443], ["Sc", 0.103, 0.8406, 0.4665], ["O", 0.9187, 0.1732, 0.6932], ["O", 0.0713, 0.577, 0.4871], ["O", 0.0537, 0.0425, 0.12], ["O", 0.9098, 0.7818, 0.4667], ["Ti", 0.5901, 0.8353, 0.0614], ["O", 0.6255, 0.9904, 0.6008], ["O", 0.0974, 0.28, 0.0309], ["Ti", 0.8208, 0.1159, 0.8032], ["Ti", 0.3981, 0.174, 0.2833], ["O", 0.2693, 0.4307, 0.8808], ["O", 0.3194, 0.7964, 0.789], ["O", 0.4104, 0.0098, 0.5492], ["O", 0.8846, 0.5633, 0.2014], ["Ti", 0.1795, 0.5464, 0.3729], ["Sc", 0.0076, 0.6452, 0.8998], ["O", 0.0576, 0.4966, 0.9832], ["O", 0.37, 0.5738, 0.668], ["O", 0.1979, 0.3872, 0.3878], ["O", 0.9696, 0.0512, 0.8918], ["O", 0.4276, 0.3128, 0.1939], ["Ti", 0.9249, 0.8936, 0.8801], ["O", 0.0051, 0.9467, 0.3461], ["Sc", 0.6709, 0.5493, 0.9728], ["O", 0.1089, 0.7226, 0.3295], ["Ti", 0.0551, 0.2552, 0.6783], ["O", 0.8545, 0.8396, 0.0074], ["O", 0.7368, 0.7707, 0.6223], ["Ti", 0.8455, 0.7003, 0.0997], ["O", 0.6776, 0.4324, 0.1289], ["O", 0.2816, 0.0896, 0.2036], ["O", 0.0308, 0.8353, 0.634], ["O", 0.9761, 0.36, 0.5537], ["O", 0.8006, 0.9532, 0.7892], ["Ti", 0.5933, 0.3132, 0.4529], ["O", 0.1362, 0.5435, 0.2177], ["O", 0.3414, 0.1955, 0.6699], ["Ti", 0.3012, 0.123, 0.8195], ["O", 0.6598, 0.6407, 0.8279], ["Ti", 0.6477, 0.0745, 0.2392], ["O", 0.4592, 0.8003, 0.1724], ["O", 0.4292, 0.9456, 0.0096], ["O", 0.619, 0.876, 0.9029], ["O", 0.8714, 0.7463, 0.7927], ["O", 0.8438, 0.5945, 0.9765], ["Ti", 0.3832, 0.7205, 0.6422], ["Ti", 0.5067, 0.0854, 0.6452], ["Ti", 0.4165, 0.6563, 0.0935], ["Ti", 0.4719, 0.5724, 0.4141], ["O", 0.487, 0.5065, 0.0402], ["Sc", 0.0217, 0.4186, 0.141], ["O", 0.2421, 0.78, 0.5844], ["O", 0.2074, 0.999, 0.6905], ["O", 0.4843, 0.3825, 0.7674], ["O", 0.0237, 0.7155, 0.0762], ["O", 0.5279, 0.802, 0.7143], ["O", 0.4378, 0.0204, 0.7865], ["Ti", 0.8459, 0.9001, 0.3502], ["Ti", 0.5274, 0.4375, 0.1931], ["O", 0.8282, 0.212, 0.9316], ["O", 0.1897, 0.4038, 0.6328], ["Ti", 0.7483, 0.2891, 0.0404], ["O", 0.8566, 0.7822, 0.2479], ["O", 0.2663, 0.6619, 0.0741]]}, "notes_on_the_results": {"why_null": "Values of dielectric_dependent_pbe0_with_vibrations that aren't known to be sound are left out."}, "run_times": ["r²SCAN and HSE06 on the channel's crystal in our DFT code (8 atoms): 52 s on 16 vCPUs (AMD EPYC).", "melt and quench of the insulator on the channel with PET-MAD, 10 runs (245 atoms): 967 to 2,155 s each on 16 vCPUs (AMD EPYC).", "r²SCAN relaxation of the stack in our DFT code, 10 runs (245 atoms): 308 to 577 s each on 16 vCPUs (AMD EPYC, Intel Xeon).", "melt, quench and vibrations of the glass with PET-MAD, on its energy's gradient, 6 runs (116 atoms): 4,211 to 4,891 s each on 4 vCPUs (AMD EPYC).", "r²SCAN relaxation of the glass in our DFT code, 6 runs (116 atoms): 177 to 601 s each on 16 vCPUs (AMD EPYC, Intel Xeon).", "levels of the glass in our DFT code, once with HSE06 and twice with dielectric-dependent PBE0, 6 runs (116 atoms): 321 to 1,067 s each on 16 vCPUs (AMD EPYC, Intel Xeon)."]}